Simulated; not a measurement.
{"film": "amorphous In–Ga–Zn oxide (In:Ga:Zn = 2:1:2)", "defect": "one added H", "series": "Added H atoms in amorphous In–Ga–Zn oxide (In:Ga:Zn = 2:1:2), from site to site", "method": "Plane-wave PAW DFT in our DFT code, at the one k-point (¼, ¼, ¼) and at the film's own fixed lattice. r²SCAN found the structures, with the middle of a smooth cutoff at 330 eV in the searches and then at 540 eV. HSE06, DD-PBE0 and HISS are single points at those structures, at 510 eV. DD-PBE0 has 1/ε∞ = 0.265 of exact exchange, by the film's calculated ε∞, and HISS is a double range-separated hybrid. An even number of electrons was relaxed without spin, and then tested for a lower magnetic state in r²SCAN, but in the hybrids only at saddles with a narrow gap. \"HSE06, relaxed\" is no single point, but has each structure converged again in HSE06. At each charge DFT relaxed starting structures about the site, and for a full shell that stayed there a learned potential proposed more. The lowest form at the site was taken, which needn't be the lowest in the cell. Where hops were searched, it then settled, step by step, into any lower minimum that it reaches with its electrons kept, either over less than 0.2 eV or, if that minimum is no hop away, by a way no higher than its lowest hop. Values are for the settled form unless they say otherwise. H was searched throughout one sphere, of radius 3.5 Å about an O, so its forms lie at different places. At +1 it's a hydroxyl. At −1 it was searched as H⁻ on metal, and separately as a hydroxyl beside two electrons that metals trap within 4.2 Å of the H, and a level takes the lower of those in each method unless it says otherwise. That second search mostly began by drawing two metals together as the O between them made way. It had no learned potential, hops or settling, so how fast its form arises is unknown, and charge 0 wasn't started from it. A hop moves an O or H by over 1.5 Å to another site, or changes what an H is bonded to. It keeps any trapped electrons at every minimum and saddle on its way, and in r²SCAN has a barrier back of at least 0.15 eV. Its barrier is r²SCAN's highest saddle over the start, with no zero-point energy or correction for images. Where it has several, those within 0.1 eV of that one were tested too, and some lower ones, as where its prefactor is large. Its rate adds the waiting time over any of them that lengthens the wait by a quarter or more in some method. An untested one may still be the slowest. A rate is along that one way, and counts no time in any minimum but the start. A hop's end may fall further. A single hop may be undone, so these aren't the activation energies of diffusion. Climbing-image nudged elastic bands (NEBs) ran towards the likeliest neighbouring minima. A saddle was sought at each hump, and any that converged was relaxed down both sides, until saddles, or NEBs with no hump, joined the two ends, or a few rounds had run. The lowest hops found are given, with each sort of end in turn. Rates are from harmonic transition-state theory with quantum modes and no thermal expansion, times Skodje and Truhlar's tunnelling factor for a parabolic barrier. A prefactor is one saddle's rate divided by exp(−barrier/kT), so it includes the zero-point energy, which the barrier leaves out. Every method's rate has r²SCAN's prefactor, in which any other mode within 15 cm⁻¹ of zero counts as 15. The modes are the whole cell's, at the lower cutoff. Structures and charges are r²SCAN's. In, Ga and Zn count as bonded to O within 2.65, 2.35 and 2.5 Å, and to H within 2.45, 2.2 and 2.25. A bond to O is broken or made if it passes that by 0.15 Å on both sides. Coordinates are in Å from the O, the vacant site, the H or the middle of two H.", "film's_making": "The film is modelled by 7 cubic, periodic and stoichiometric cells of 161 atoms, with no surface and no hydrogen of their own. A learned potential cooled each from a melt, at 10 K/ps from 1,900 to 700 K, at no pressure. 1 more of this film's cells was dropped for beginning to crystallise. r²SCAN relaxed the cells to zero pressure, though a cube keeps a shear stress of about 1 GPa, and aged them: it put a vacancy (neutral, and +2) or a proton at each O, or a hydride beside each metal atom, relaxed, undid that and relaxed again, and kept any form that was over 0.04 eV lower with no O–O or metal–metal bond. A wider search can still find lower ones. A sputtered or ALD film isn't made so, and its structure may differ.", "known_errors": "At 34 sites r²SCAN's search was repeated with twice the effort and another seed. Of their 50 lowest barriers, 37 stayed within 0.05 eV. The rest moved by a median of 24%, and three several-fold, mostly as the defect began in another form. At the full cutoff and with opposite finite differences, 12 hops' r²SCAN prefactors moved by 0.08 of a decade (root mean square; 20%), but the harmonic approximation itself wasn't tested. Converged again in cells eight times as large, in r²SCAN at the lower cutoff, 61 barriers moved by 0.10 eV (root mean square; 12% of their mean), and most where the defect rearranges the film widely. Nine more had saddles whose filled level lay over r²SCAN's conduction edge or within 0.3 eV of it, and at least four of those ionised. Even with their electrons kept at the defect, the nine fell by 25% on average (17% in HSE06 at those structures), and two by over 75%. At the same structures, 31 r²SCAN barriers differed in VASP by 0.05 eV (root mean square; 6%). Against the RPA at the same structures, 36 barriers of defects with H were on average 12% lower in r²SCAN, and 7 to 8% in HSE06 and DD-PBE0, while HISS's scattered by 12%. For 24 of bare vacancies, the root mean square difference was 5% in HSE06 and DD-PBE0, 10% in r²SCAN and 14% in HISS. ", "lab_check": "We found no measurement of single hops in a film, or of H⁻'s, so only H⁺'s long-range diffusion was tested. For H⁺ in crystalline In₂O₃, HSE06's diffusivity at 450 °C was 6 times the measured one, within our bar of 30 times, but its activation energy was 44% (0.21 eV) too high, which misses our bar of 25%. In amorphous InGaZnO₄, HSE06's diffusivity (a geometric mean of eight cells) was off from four measured ones by a factor of 12 (from the logarithms' root mean square), within the bar of 30, being about 12 times too low at 100 °C and 19 times too high at 400. Its activation energy was 54% (0.44 eV) over the slope through those four, which misses the bar of 25%, and the other methods' were 46 to 68% over. The search was widened after the first comparison, in which HSE06 had a factor of 14 and 61%. The four are from one study, by way of a later paper's figure, of films rich in H whose ratio we took to be 1:1:1, and don't lie on one line: deuterium's slope up to 200 °C is 0.89 eV, and H's from 300 °C is 1.29. In crystalline ZnO, where we set no bar as measured slopes disagree, HSE06's diffusivity at 300 °C was about 85 times two measured ones, which traps may lower. Models of films' anneals and transistors' drift that were built on like calculations have missed their tests against measurements.", "cell": {"atoms": "In28 Ga14 Zn28 O91", "side_Å": 12.76, "film's_density_g/cm³": 6.03}, "site": "cell 5, site 126, an O that was chosen at random, apart from its cell's others", "charges": [{"charge": "+1", "start": {"hydrogen_is": "a hydroxyl", "hydrogen": [{"nearest_O_Å": 1.004, "next_O_Å": 1.64, "between_those_O_Å": 2.62, "nearest_O's_metals": "Ga at 1.96 Å (5 O), In at 2.26 Å (6 O), In at 2.26 Å (6 O)", "Bader_charge_e": 0.63}]}, "search": "21 relaxations at neighbouring places, 34 NEBs and 41 saddles", "hops": [{"hop": "the proton moves to another O", "saddles_on_the_way": 1, "H_moves_Å": [1.63], "film's_change": {"furthest_move": "In by 0.89 Å", "move_over_0.5_Å": "1 In, 2 O and 2 Zn", "bonds_broken": "2 In–O and 2 Zn–O", "bonds_made": "2 In–O and 1 Zn–O"}, "saddle": {"its_unstable_mode_moves_most": "H", "hydrogen": [{"nearest_O_Å": 1.214, "next_O_Å": 1.26, "between_those_O_Å": 2.47, "nearest_O's_metals": "Ga at 1.86 Å (4 O), Zn at 1.96 Å (4 O)", "Bader_charge_e": 0.62}], "atoms_within_3.5_Å_of_the_moving_H_xyz": "H 0.00 0.00 0.00; O -0.44 0.79 0.81; O 0.66 -0.70 -0.82; In 2.27 0.36 0.17; Zn -2.05 1.46 -0.10; O -0.63 -2.40 0.78; O -2.59 -0.35 -0.90; Ga 0.94 -2.58 -0.38; O 1.58 -0.69 2.18; O 1.78 2.09 -0.87; Ga -2.14 -2.04 -0.16; Ga -0.21 2.02 2.19; Zn -0.20 -1.64 2.54; Zn 0.41 3.37 -0.48; In 0.82 -1.23 -3.16", "imaginary_wavenumber_cm⁻¹": 1067}, "end": {"hydrogen_is": "a hydroxyl", "hydrogen": [{"nearest_O_Å": 0.978, "next_O_Å": 1.97, "between_those_O_Å": 2.94, "nearest_O's_metals": "Ga at 1.88 Å (4 O), Zn at 1.99 Å (4 O)", "Bader_charge_e": 0.61}]}, "end_over_the_start_eV": {"r²SCAN": 0.38, "HSE06": 0.53, "DD-PBE0": 0.54, "HISS": 0.68, "HSE06, relaxed": 0.52}, "barrier_eV": {"r²SCAN": 0.64, "HSE06": 0.81, "DD-PBE0": 0.84, "HISS": 1.05, "HSE06, relaxed": 0.8}, "barrier's_range_across_methods": {"eV": 0.42, "percent_of_their_mean": 50}, "repeats": [{"method": "r²SCAN in VASP 6.6.1, with its usual PAW potentials (In_d, Ga_d, Zn, O and H), at 600 eV and at the same k-point and structures. Where a filled level lies within 0.5 eV of the conduction edge, the lower of a singlet and a triplet is taken. A charged cell's PBEsol start warns of BRMIX, as it begins from neutral atoms.", "barrier_eV": 0.54}], "zero-point_change_eV": -0.19, "rates": {"100 °C": {"prefactor_THz": 5600.0, "log10_of_the_rate_per_second": {"r²SCAN": 7.2, "HSE06": 4.8, "DD-PBE0": 4.4, "HISS": 1.5, "HSE06, relaxed": 4.9}, "range_in_decades": 5.6, "H's_rate_over_D's": 3.9}, "250 °C": {"prefactor_THz": 1300.0, "log10_of_the_rate_per_second": {"r²SCAN": 9.0, "HSE06": 7.3, "DD-PBE0": 7.0, "HISS": 5.0, "HSE06, relaxed": 7.4}, "range_in_decades": 4.0, "H's_rate_over_D's": 2.7}, "400 °C": {"prefactor_THz": 630.0, "log10_of_the_rate_per_second": {"r²SCAN": 10.0, "HSE06": 8.7, "DD-PBE0": 8.5, "HISS": 6.9, "HSE06, relaxed": 8.8}, "range_in_decades": 3.1, "H's_rate_over_D's": 2.2}}}, {"hop": "the proton moves to another O", "saddles_on_the_way": 3, "H_moves_Å": [1.24], "film's_change": {"furthest_move": "Zn by 0.95 Å", "move_over_0.5_Å": "1 Zn and 3 O", "bonds_broken": "1 In–O, 3 Ga–O and 2 Zn–O", "bonds_made": "1 In–O and 1 Zn–O"}, "saddle": {"its_unstable_mode_moves_most": "H", "hydrogen": [{"nearest_O_Å": 1.174, "next_O_Å": 1.24, "between_those_O_Å": 2.35, "nearest_O's_metals": "Ga at 1.91 Å (4 O), In at 2.20 Å (5 O), In at 2.32 Å (6 O)", "Bader_charge_e": 0.61}], "atoms_within_3.5_Å_of_the_moving_H_xyz": "H 0.00 0.00 0.00; O 0.87 0.26 -0.74; O -0.60 -0.75 0.78; Ga 1.35 -1.55 -0.34; Ga -2.22 -0.73 -0.01; Zn -0.45 0.40 2.37; O -0.37 2.13 1.36; In 2.16 1.61 0.43; O -2.56 1.00 -0.66; O 1.59 0.64 2.41; O 0.26 -2.97 -0.66; In 0.93 -0.13 -3.02; O 2.56 -1.62 1.02; Zn -1.92 2.67 0.27; O 2.26 -1.58 -2.02; O -2.47 -2.06 -1.25", "imaginary_wavenumber_cm⁻¹": 650}, "end": {"hydrogen_is": "a hydroxyl", "hydrogen": [{"nearest_O_Å": 1.011, "next_O_Å": 1.53, "between_those_O_Å": 2.5, "nearest_O's_metals": "Ga at 1.85 Å (4 O), Zn at 1.98 Å (4 O)", "Bader_charge_e": 0.62}]}, "end_over_the_start_eV": {"r²SCAN": 0.54, "HSE06": 0.57, "DD-PBE0": 0.57, "HISS": 0.53, "HSE06, relaxed": 0.56}, "barrier_eV": {"r²SCAN": 0.7, "HSE06": 0.81, "DD-PBE0": 0.81, "HISS": 0.87, "HSE06, relaxed": 0.81}, "barrier's_range_across_methods": {"eV": 0.17, "percent_of_their_mean": 21}, "zero-point_change_eV": -0.12, "other_saddles_that_slow_it": [{"over_r²SCAN's_highest_eV": {"r²SCAN": -0.08, "HSE06": -0.09, "DD-PBE0": -0.09, "HISS": -0.1}, "imaginary_wavenumber_cm⁻¹": 43, "zero-point_change_eV": -0.02, "prefactor_THz": {"100 °C": 25.0, "250 °C": 25.0, "400 °C": 25.0}}], "rates": {"100 °C": {"prefactor_THz": 780.0, "log10_of_the_rate_per_second": {"r²SCAN": 4.9, "HSE06": 3.5, "DD-PBE0": 3.4, "HISS": 2.8, "HSE06, relaxed": 3.5}, "range_in_decades": 2.0, "H's_rate_over_D's": 1.5}, "250 °C": {"prefactor_THz": 350.0, "log10_of_the_rate_per_second": {"r²SCAN": 7.3, "HSE06": 6.3, "DD-PBE0": 6.2, "HISS": 5.8, "HSE06, relaxed": 6.3}, "range_in_decades": 1.5, "H's_rate_over_D's": 1.4}, "400 °C": {"prefactor_THz": 230.0, "log10_of_the_rate_per_second": {"r²SCAN": 8.6, "HSE06": 7.8, "DD-PBE0": 7.8, "HISS": 7.4, "HSE06, relaxed": 7.8}, "range_in_decades": 1.1, "H's_rate_over_D's": 1.3}}, "notes": ["Its rates, and H's over D's (in r²SCAN), count the other saddle given too, while the barrier and the prefactor beside them are those of r²SCAN's highest alone. A height over it is from single points at both saddles, as the search left them, with spin tested only at a narrow gap. Relaxed HSE06 takes HSE06's."]}, {"hop": "the proton moves to another O", "saddles_on_the_way": 3, "H_moves_Å": [3.11], "film's_change": {"furthest_move": "Zn by 0.96 Å", "move_over_0.5_Å": "2 Zn, 4 O and 1 In", "bonds_broken": "2 In–O, 3 Ga–O and 3 Zn–O", "bonds_made": "3 In–O and 2 Zn–O"}, "saddle": {"its_unstable_mode_moves_most": "H", "hydrogen": [{"nearest_O_Å": 1.156, "next_O_Å": 1.27, "between_those_O_Å": 2.4, "nearest_O's_metals": "Ga at 1.86 Å (4 O), In at 2.19 Å (5 O), In at 2.56 Å (6 O)", "Bader_charge_e": 0.59}], "atoms_within_3.5_Å_of_the_moving_H_xyz": "H 0.00 0.00 0.00; O -0.74 0.65 0.60; O 0.50 -0.77 -0.88; Ga -1.10 -0.87 1.62; In -0.93 0.41 -1.94; Zn 2.25 -0.06 -0.16; O 0.50 -1.09 2.52; In 0.24 2.17 1.82; O 2.19 1.33 1.28; O -1.52 -2.36 0.68; O 0.31 2.23 -1.84; In 1.25 -3.03 -0.72; Ga -1.86 -2.65 -1.11; O 2.84 -1.91 0.19; O -2.29 -1.31 -2.26", "imaginary_wavenumber_cm⁻¹": 632}, "end": {"hydrogen_is": "a hydroxyl", "hydrogen": [{"nearest_O_Å": 0.971, "next_O_Å": 1.88, "between_those_O_Å": 2.66, "nearest_O's_metals": "Zn at 2.12 Å (4 O), In at 2.26 Å (6 O), In at 2.38 Å (6 O)", "Bader_charge_e": 0.54}]}, "end_over_the_start_eV": {"r²SCAN": 0.58, "HSE06": 0.72, "DD-PBE0": 0.72, "HISS": 0.75, "HSE06, relaxed": 0.71}, "barrier_eV": {"r²SCAN": 0.9, "HSE06": 0.98, "DD-PBE0": 0.99, "HISS": 1.03, "HSE06, relaxed": 0.97}, "barrier's_range_across_methods": {"eV": 0.13, "percent_of_their_mean": 13}, "zero-point_change_eV": -0.13, "other_saddles_that_slow_it": [{"over_r²SCAN's_highest_eV": {"r²SCAN": -0.15, "HSE06": -0.17, "DD-PBE0": -0.18, "HISS": -0.23}, "imaginary_wavenumber_cm⁻¹": 357, "zero-point_change_eV": -0.05, "prefactor_THz": {"100 °C": 230.0, "250 °C": 210.0, "400 °C": 210.0}}], "rates": {"100 °C": {"prefactor_THz": 4600.0, "log10_of_the_rate_per_second": {"r²SCAN": 3.4, "HSE06": 2.4, "DD-PBE0": 2.3, "HISS": 1.8, "HSE06, relaxed": 2.6}, "range_in_decades": 1.6, "H's_rate_over_D's": 2.7}, "250 °C": {"prefactor_THz": 2100.0, "log10_of_the_rate_per_second": {"r²SCAN": 6.5, "HSE06": 5.8, "DD-PBE0": 5.8, "HISS": 5.4, "HSE06, relaxed": 5.9}, "range_in_decades": 1.1, "H's_rate_over_D's": 2.0}, "400 °C": {"prefactor_THz": 1400.0, "log10_of_the_rate_per_second": {"r²SCAN": 8.2, "HSE06": 7.7, "DD-PBE0": 7.7, "HISS": 7.4, "HSE06, relaxed": 7.8}, "range_in_decades": 0.8, "H's_rate_over_D's": 1.7}}, "notes": ["Its prefactor is unusually large, as the modes are much softer at the saddle. The harmonic rate may be too high.", "Its rates, and H's over D's (in r²SCAN), count the other saddle given too, while the barrier and the prefactor beside them are those of r²SCAN's highest alone. A height over it is from single points at both saddles, as the search left them, with spin tested only at a narrow gap. Relaxed HSE06 takes HSE06's."]}]}, {"charge": "−1", "start": {"hydrogen_is": "H on metal", "hydrogen": [{"nearest_O_Å": 2.402, "its_metals": "Ga at 1.75 Å (4 O), In at 1.77 Å (4 O)", "Bader_charge_e": -0.42}]}, "search": "22 relaxations at neighbouring places, 13 NEBs and 18 saddles", "ionising": "It can give electrons to the conduction band, as it becomes a hydroxyl. In r²SCAN the lowest such way found has its top 0.74 eV over the start. That is only an upper bound, and has no rate, since the band lies well over its true edge at this k-point. That way is lower than any hop that was found at this charge, so in r²SCAN it would probably ionise first.", "hops": [{"hop": "from H on metal to a hydroxyl", "saddles_on_the_way": 1, "H_moves_Å": [2.18], "film's_change": {"furthest_move": "O by 1.09 Å", "move_over_0.5_Å": "1 O and 1 Zn", "bonds_broken": "1 In–O and 1 Zn–O", "bonds_made": "1 Ga–O and 1 Zn–O"}, "saddle": {"its_unstable_mode_moves_most": "H", "hydrogen": [{"nearest_O_Å": 1.533, "its_metals": "In at 1.77 Å (4 O)", "Bader_charge_e": 0.06}], "atoms_within_3.5_Å_of_the_moving_H_xyz": "H 0.00 0.00 0.00; O 0.24 1.50 -0.22; In 1.33 -0.19 1.15; O -1.47 -1.80 -0.82; Ga 1.31 1.59 -1.72; O -1.64 0.47 2.11; O 1.04 -0.02 -2.58; Ga -0.16 -2.88 0.31; Zn -0.68 3.02 0.46; In -0.31 -1.80 -2.58; Zn -3.04 1.10 0.94; O 0.49 -0.98 3.21; O 1.04 -2.96 -1.29; O 3.25 -0.92 0.51; Zn -2.93 -0.40 -1.85", "imaginary_wavenumber_cm⁻¹": 1270}, "end": {"hydrogen_is": "a hydroxyl", "hydrogen": [{"nearest_O_Å": 0.971, "next_O_Å": 2.59, "between_those_O_Å": 3.21, "nearest_O's_metals": "Ga at 1.91 Å (4 O), Zn at 1.94 Å (4 O)", "Bader_charge_e": 0.58}], "trapped_electrons": {"of_the_highest_filled_level": "In with 3 O has 33% (and gains 0.99 e)"}}, "end_over_the_start_eV": {"r²SCAN": 0.19, "HSE06": 0.12, "DD-PBE0": 0.15, "HISS": 0.3, "HSE06, relaxed": 0.12}, "barrier_eV": {"r²SCAN": 1.58, "HSE06": 1.63, "DD-PBE0": 1.66, "HISS": 1.89, "HSE06, relaxed": 1.63}, "barrier's_range_across_methods": {"eV": 0.3, "percent_of_their_mean": 18}, "repeats": [{"method": "r²SCAN in VASP 6.6.1, with its usual PAW potentials (In_d, Ga_d, Zn, O and H), at 600 eV and at the same k-point and structures. Where a filled level lies within 0.5 eV of the conduction edge, the lower of a singlet and a triplet is taken. A charged cell's PBEsol start warns of BRMIX, as it begins from neutral atoms.", "barrier_eV": 1.59}], "zero-point_change_eV": -0.09, "rates": {"100 °C": {"prefactor_THz": 1200.0, "log10_of_the_rate_per_second": {"HSE06": -6.9, "DD-PBE0": -7.4, "HISS": -10.4, "HSE06, relaxed": -6.9}, "range_in_decades": 3.5, "H's_rate_over_D's": 4.3}, "250 °C": {"prefactor_THz": 360.0, "log10_of_the_rate_per_second": {"HSE06": -1.2, "DD-PBE0": -1.5, "HISS": -3.6, "HSE06, relaxed": -1.1}, "range_in_decades": 2.5, "H's_rate_over_D's": 2.3}, "400 °C": {"prefactor_THz": 230.0, "log10_of_the_rate_per_second": {"HSE06": 2.2, "DD-PBE0": 1.9, "HISS": 0.2, "HSE06, relaxed": 2.2}, "range_in_decades": 1.9, "H's_rate_over_D's": 1.9}}, "notes": ["At the saddle, in r²SCAN, the highest filled level lies over the conduction edge or within 0.3 eV of it, so in a larger cell the band may take its electrons.", "At the end, in r²SCAN, the highest filled level lies over the conduction edge or within 0.3 eV of it, so in a larger cell the band may take its electrons."]}, {"hop": "H moves among the metals", "saddles_on_the_way": 1, "at_the_highest": "a rearrangement on the way", "H_moves_Å": [2.88], "film's_change": {"furthest_move": "O by 1.89 Å", "move_over_0.5_Å": "8 O, 2 Zn and 1 Ga", "bonds_broken": "3 In–O, 2 Ga–O and 3 Zn–O", "bonds_made": "2 In–O, 1 Ga–O and 1 Zn–O"}, "saddle": {"its_unstable_mode_moves_most": "H", "hydrogen": [{"nearest_O_Å": 2.21, "its_metals": "Zn at 1.72 Å (4 O), Ga at 2.05 Å (4 O), In at 2.26 Å (5 O)", "Bader_charge_e": -0.49}], "atoms_within_3.5_Å_of_the_moving_H_xyz": "H 0.00 0.00 0.00; Zn 1.59 0.59 0.30; Ga -0.90 -0.56 1.76; O 0.88 1.36 -1.50; O -1.42 -1.71 0.41; In -1.07 1.88 -0.68; O 0.89 -0.22 2.20; O -1.87 1.02 1.49; In 0.69 -2.53 -0.17; Zn 0.58 -0.22 -2.66; O 2.51 -1.31 0.22; Ga -2.59 -1.02 -0.83; O -2.42 0.59 -1.71; O 0.03 2.89 0.88; O 1.36 -2.07 -2.19", "imaginary_wavenumber_cm⁻¹": 155}, "end": {"hydrogen_is": "H on metal", "hydrogen": [{"nearest_O_Å": 2.355, "its_metals": "In at 1.83 Å (5 O), Zn at 2.19 Å (4 O)", "Bader_charge_e": -0.46}]}, "end_over_the_start_eV": {"r²SCAN": 1.26, "HSE06": 1.23, "DD-PBE0": 1.22, "HISS": 1.11, "HSE06, relaxed": 1.22}, "barrier_eV": {"r²SCAN": 1.61, "HSE06": 1.65, "DD-PBE0": 1.65, "HISS": 1.66, "HSE06, relaxed": 1.64}, "barrier's_range_across_methods": {"eV": 0.05, "percent_of_their_mean": 3}, "zero-point_change_eV": -0.02, "rates": {"100 °C": {"prefactor_THz": 25.0, "log10_of_the_rate_per_second": {"r²SCAN": -8.3, "HSE06": -8.9, "DD-PBE0": -8.9, "HISS": -9.0, "HSE06, relaxed": -8.7}, "range_in_decades": 0.7, "H's_rate_over_D's": 1.4}, "250 °C": {"prefactor_THz": 23.0, "log10_of_the_rate_per_second": {"r²SCAN": -2.1, "HSE06": -2.5, "DD-PBE0": -2.5, "HISS": -2.6, "HSE06, relaxed": -2.4}, "range_in_decades": 0.5, "H's_rate_over_D's": 1.3}, "400 °C": {"prefactor_THz": 22.0, "log10_of_the_rate_per_second": {"r²SCAN": 1.3, "HSE06": 1.0, "DD-PBE0": 1.0, "HISS": 0.9, "HSE06, relaxed": 1.1}, "range_in_decades": 0.4, "H's_rate_over_D's": 1.2}}}]}], "note_on_the_runs": "A run of rough relaxations has up to four, with the time of all and the steps of the longest.", "run_times": ["rough r²SCAN relaxations of a search, in our DFT code, 12 runs (162 atoms): 72 to 538 s each on 8 vCPUs (AMD EPYC).", "rough r²SCAN bands, with their saddles and descents, in our DFT code, 47 runs (162 atoms): 111 to 2,316 s each on 8 vCPUs (AMD EPYC).", "r²SCAN saddle search and single point, in our DFT code, 6 runs (162 atoms): 277 to 335 s each on 8 vCPUs (AMD EPYC).", "single points in HSE06, DD-PBE0, HISS, with the search for lower states, in our DFT code, 10 runs (162 atoms): 36 to 132 s each on one H200.", "HSE06 saddle search and single point, in our DFT code, 5 runs (162 atoms): 26 to 36 s each on one H200.", "r²SCAN relaxation and single point, in our DFT code, 5 runs (162 atoms): 208 to 316 s each on 8 vCPUs (AMD EPYC).", "HSE06 relaxation and single point, in our DFT code, 5 runs (162 atoms): 20 to 24 s each on one H200.", "the whole cell's rough r²SCAN force constants, by finite differences, in our DFT code, 7 runs (162 atoms): 164 to 197 s each on one H200.", "the whole cell's rough r²SCAN force constants, by finite differences, in our DFT code, 2 runs (162 atoms): 179 to 232 s each on one H100.", "single points in r²SCAN, HSE06, DD-PBE0, HISS, with the search for lower states, in our DFT code, 4 runs (162 atoms): 49 to 56 s each on one H100."]}